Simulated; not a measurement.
{"formula": "C16H18BrNO2", "space_group": "P2_1", "property": "electric field gradients and quadrupole couplings", "method": {"name": "r²SCAN+rVV10", "program": "dft", "known_error": "In our tests on 74 crystals, 83 quadrupole couplings of various elements lay typically 10% from the measured ones, and within 25% four times in five, though small ones can be far off."}, "notes": ["The gradients are for atoms at rest. Vzz is the tensor's principal value of largest size. A coupling is the size of eQVzz/h, for the isotope's tabulated quadrupole moment Q (Stone, IAEA, INDC(NDS)-0833, 2021). A site's number counts its element's sites in the structure's order.", "Our tests had no ²H, and no ¹⁴N in a molecule. Where water or a CH₃, NH₃ or NH₄ group turns, a measured coupling is an average, and can be far smaller.", "The remaining notes are on the crystal's structure and ground state.", "In a crystal of molecules, the gap in r²SCAN+rVV10 was typically 35 to 45% narrower than by G₀W₀ in our tests."], "caution": "Some of these results are doubtful; see the notes after them.", "values": {"sites": {"C1": {"Vzz_1e21_V_per_m2": 2.99, "asymmetry": 0.18}, "C2": {"Vzz_1e21_V_per_m2": 2.78, "asymmetry": 0.18}, "C3": {"Vzz_1e21_V_per_m2": 2.94, "asymmetry": 0.14}, "C4": {"Vzz_1e21_V_per_m2": 1.09, "asymmetry": 0.2}, "C5": {"Vzz_1e21_V_per_m2": 2.64, "asymmetry": 0.46}, "C6": {"Vzz_1e21_V_per_m2": 3.41, "asymmetry": 0.23}, "C7": {"Vzz_1e21_V_per_m2": 3.33, "asymmetry": 0.08}, "C8": {"Vzz_1e21_V_per_m2": 2.77, "asymmetry": 0.22}, "C9": {"Vzz_1e21_V_per_m2": 2.74, "asymmetry": 0.14}, "C10": {"Vzz_1e21_V_per_m2": 2.71, "asymmetry": 0.16}, "C11": {"Vzz_1e21_V_per_m2": 2.84, "asymmetry": 0.17}, "C12": {"Vzz_1e21_V_per_m2": 4.03, "asymmetry": 0.22}, "C13": {"Vzz_1e21_V_per_m2": 2.68, "asymmetry": 0.23}, "C14": {"Vzz_1e21_V_per_m2": 0.78, "asymmetry": 0.8}, "C15": {"Vzz_1e21_V_per_m2": 2.54, "asymmetry": 0.24}, "C16": {"Vzz_1e21_V_per_m2": -3.41, "asymmetry": 0.82}, "H1": {"Vzz_1e21_V_per_m2": 2.76, "asymmetry": 0.04, "isotope": "2H", "quadrupole_coupling_size_MHz": 0.191, "highest_NQR_line_MHz": 0.145}, "H2": {"Vzz_1e21_V_per_m2": 2.86, "asymmetry": 0.08, "isotope": "2H", "quadrupole_coupling_size_MHz": 0.197, "highest_NQR_line_MHz": 0.152}, "H3": {"Vzz_1e21_V_per_m2": 2.91, "asymmetry": 0.06, "isotope": "2H", "quadrupole_coupling_size_MHz": 0.201, "highest_NQR_line_MHz": 0.154}, "H4": {"Vzz_1e21_V_per_m2": 2.9, "asymmetry": 0.06, "isotope": "2H", "quadrupole_coupling_size_MHz": 0.201, "highest_NQR_line_MHz": 0.153}, "H5": {"Vzz_1e21_V_per_m2": 2.73, "asymmetry": 0.03, "isotope": "2H", "quadrupole_coupling_size_MHz": 0.189, "highest_NQR_line_MHz": 0.143}, "H6": {"Vzz_1e21_V_per_m2": 2.73, "asymmetry": 0.04, "isotope": "2H", "quadrupole_coupling_size_MHz": 0.188, "highest_NQR_line_MHz": 0.143}, "H7": {"Vzz_1e21_V_per_m2": 2.9, "asymmetry": 0.06, "isotope": "2H", "quadrupole_coupling_size_MHz": 0.2, "highest_NQR_line_MHz": 0.153}, "H8": {"Vzz_1e21_V_per_m2": 2.63, "asymmetry": 0.06, "isotope": "2H", "quadrupole_coupling_size_MHz": 0.182, "highest_NQR_line_MHz": 0.139}, "H9": {"Vzz_1e21_V_per_m2": 2.86, "asymmetry": 0.06, "isotope": "2H", "quadrupole_coupling_size_MHz": 0.198, "highest_NQR_line_MHz": 0.152}, "H10": {"Vzz_1e21_V_per_m2": 2.76, "asymmetry": 0.05, "isotope": "2H", "quadrupole_coupling_size_MHz": 0.191, "highest_NQR_line_MHz": 0.145}, "H11": {"Vzz_1e21_V_per_m2": 2.83, "asymmetry": 0.08, "isotope": "2H", "quadrupole_coupling_size_MHz": 0.195, "highest_NQR_line_MHz": 0.15}, "H12": {"Vzz_1e21_V_per_m2": 2.86, "asymmetry": 0.09, "isotope": "2H", "quadrupole_coupling_size_MHz": 0.198, "highest_NQR_line_MHz": 0.153}, "H13": {"Vzz_1e21_V_per_m2": 2.75, "asymmetry": 0.04, "isotope": "2H", "quadrupole_coupling_size_MHz": 0.19, "highest_NQR_line_MHz": 0.144}, "H14": {"Vzz_1e21_V_per_m2": 2.36, "asymmetry": 0.06, "isotope": "2H", "quadrupole_coupling_size_MHz": 0.163, "highest_NQR_line_MHz": 0.125}, "H15": {"Vzz_1e21_V_per_m2": 2.39, "asymmetry": 0.04, "isotope": "2H", "quadrupole_coupling_size_MHz": 0.165, "highest_NQR_line_MHz": 0.125}, "H16": {"Vzz_1e21_V_per_m2": 2.45, "asymmetry": 0.03, "isotope": "2H", "quadrupole_coupling_size_MHz": 0.169, "highest_NQR_line_MHz": 0.128}, "H17": {"Vzz_1e21_V_per_m2": 2.85, "asymmetry": 0.06, "isotope": "2H", "quadrupole_coupling_size_MHz": 0.197, "highest_NQR_line_MHz": 0.151}, "H18": {"Vzz_1e21_V_per_m2": 2.69, "asymmetry": 0.05, "isotope": "2H", "quadrupole_coupling_size_MHz": 0.186, "highest_NQR_line_MHz": 0.142}, "O1": {"Vzz_1e21_V_per_m2": -13.7, "asymmetry": 0.38, "isotope": "17O", "quadrupole_coupling_size_MHz": 8.51, "highest_NQR_line_MHz": 2.49}, "O2": {"Vzz_1e21_V_per_m2": -12.8, "asymmetry": 0.52, "isotope": "17O", "quadrupole_coupling_size_MHz": 7.94, "highest_NQR_line_MHz": 2.27}, "N": {"Vzz_1e21_V_per_m2": 2.53, "asymmetry": 0.21, "isotope": "14N", "quadrupole_coupling_size_MHz": 1.25, "highest_NQR_line_MHz": 1.01}, "Br": {"Vzz_1e21_V_per_m2": 71.9, "asymmetry": 0.13, "Vzz_axis": "towards a neighbouring C", "isotope": "79Br", "quadrupole_coupling_size_MHz": 537, "highest_NQR_line_MHz": 269}}}, "structure": {"cell": {"a": 8.898, "b": 5.964, "c": 13.628, "beta": 99.42}, "sites": [["C", "2a", 0.0066, 0, 0.2178], ["C", "2a", 0.046, 0.8568, 0.2981], ["C", "2a", 0.0875, 0.1981, 0.2121], ["C", "2a", 0.0925, 0.8266, 0.5412], ["C", "2a", 0.1646, 0.9114, 0.3746], ["C", "2a", 0.1902, 0.7602, 0.4641], ["C", "2a", 0.2082, 0.252, 0.2868], ["C", "2a", 0.2284, 0.5761, 0.0468], ["C", "2a", 0.2455, 0.1097, 0.3683], ["C", "2a", 0.2938, 0.3748, 0.0242], ["C", "2a", 0.3101, 0.7236, 0.1144], ["C", "2a", 0.4207, 0.252, 0.6597], ["C", "2a", 0.4418, 0.3227, 0.0686], ["C", "2a", 0.4545, 0.336, 0.7673], ["C", "2a", 0.4589, 0.6764, 0.1602], ["C", "2a", 0.4787, 0.9742, 0.8652], ["H", "2a", 0.027, 0.3297, 0.4935], ["H", "2a", 0.0175, 0.2025, 0.6976], ["H", "2a", 0.0575, 0.3103, 0.1495], ["H", "2a", 0.0876, 0.4572, 0.8402], ["H", "2a", 0.1062, 0.7063, 0.6024], ["H", "2a", 0.1253, 0.9935, 0.5702], ["H", "2a", 0.1133, 0.6186, 0.0121], ["H", "2a", 0.1627, 0.5888, 0.4392], ["H", "2a", 0.2314, 0.2562, 0.9725], ["H", "2a", 0.2737, 0.4041, 0.2825], ["H", "2a", 0.2587, 0.8798, 0.1327], ["H", "2a", 0.3347, 0.159, 0.4286], ["H", "2a", 0.3457, 0.383, 0.7889], ["H", "2a", 0.3576, 0.6188, 0.5643], ["H", "2a", 0.3928, 0.8962, 0.5511], ["H", "2a", 0.4208, 0.7044, 0.4617], ["H", "2a", 0.4949, 0.1674, 0.0514], ["H", "2a", 0.4806, 0.9917, 0.2345], ["O", "2a", 0.3231, 0.3574, 0.6006], ["O", "2a", 0.4968, 0.0877, 0.635], ["N", "2a", 0.3524, 0.7506, 0.5134], ["Br", "2a", 0.274, 0.9007, 0.8093]], "relaxed_in": "r²SCAN+rVV10", "starting_structure": "a measured one from the Crystallography Open Database"}, "ground_state": {"method": "r²SCAN+rVV10", "program": "dft", "energy_above_hull_meV_per_atom": 166, "magnetic_order": "none"}, "notes_on_the_results": {"notes": ["Among the atoms of Br, Vzz lies along 2 different directions.", "By Löwdin's projections, Br's p orbital along the axis of Vzz holds 1.21 electrons, and the two across it 1.94 each on average. These counts move charge from anions to cations, so they compare only between sites with like neighbours, and to about 0.03 electron. In our tests such counts followed large changes of a gradient, but not always those of about 10%.", "Where the asymmetry is near 1, Vzz's sign and axis say little."]}, "run_times": {"this_property": ["r²SCAN+rVV10 single point with electric field gradients (76 atoms, 60 k-points): 21 s on 16 vCPUs (AMD EPYC).", "r²SCAN+rVV10 single point (76 atoms, 60 k-points): 81 s on 16 vCPUs (Intel Xeon).", "Together these used 27 vCPU-minutes."]}}